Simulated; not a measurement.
{"formula": "Li5SbS3I2", "space_group": "Pnnm", "property": "band gap", "method": {"name": "HSE06, without phonons or spin–orbit coupling, but for the values that name the coupling", "program": "dft", "known_error": "In our tests on 150 semiconductors to which it gave 1 to 4 eV, HSE06 missed the measured gap by 0.3 eV on average, and was up to about 1 eV too narrow in ionic ones."}, "notes": ["The change that spin–orbit coupling makes to the gap is from HSE06 made self-consistent with it."], "caution": "The crystal's structure or ground state is in some doubt; see the notes after the results.", "values": {"band_gap_eV": 3.41, "gap_type": "direct", "valence_top_at": "Γ", "conduction_bottom_at": "Γ", "least_direct_gap_eV": 3.41, "band_gap_with_spin_orbit_eV": 3.37, "least_direct_gap_with_spin_orbit_eV": 3.37}, "structure": {"cell": {"a": 10.453, "b": 13.536, "c": 7.539}, "sites": [["Li", "4g", 0.1878, 0.0386, 0], ["Li", "8h", 0.0611, 0.4026, 0.231], ["Li", "8h", 0.2016, 0.748, 0.2509], ["Sb", "4g", 0.2999, 0.5052, 0], ["S", "4g", 0.2008, 0.3404, 0], ["S", "8h", 0.1715, 0.5671, 0.2481], ["I", "4g", 0.0572, 0.8582, 0], ["I", "4g", 0.4275, 0.7627, 0]], "relaxed_in": "r²SCAN", "starting_structure": "a measured one from the Crystallography Open Database"}, "ground_state": {"method": "r²SCAN", "program": "dft", "energy_above_hull_meV_per_atom": 0, "band_gap_eV": 2.94, "band_gap_with_spin_orbit_eV": 2.88, "magnetic_order": "none"}, "notes_on_the_results": {"notes": ["The remaining notes are on the crystal's structure and ground state.", "The competing phase LiI in space group P6_3mc has its ions in tetrahedra, and isn't the usual form, which is rock salt."]}, "run_times": {"this_property": ["HSE06 single point with band energies (44 atoms, 4 k-points, bands at 6 k-points): 35 s on 32 vCPUs (AMD EPYC).", "HSE06 single point (44 atoms, 4 k-points): 18 s on 32 vCPUs (AMD EPYC).", "HSE06+SOC single point (44 atoms, 4 k-points): 82 s on 32 vCPUs (AMD EPYC).", "Together these used 72 vCPU-minutes."]}}